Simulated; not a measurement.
{"formula": "C4H9ClN2", "space_group": "C2/c", "property": "Bader charges", "method": {"name": "r²SCAN+rVV10, with Bader's analysis of the density", "program": "our DFT code", "known_error": "In our tests on over 100 crystals, our DFT code's and VASP's mean charges of an element differed by 0.01 e in the median, and by about 0.3 e at most, in perchlorates, where our DFT code's match a calculation with all the electrons."}, "notes": ["Sites are numbered by element in the order of the structure's list, and are given only where an element's atoms differ by 0.05 e or more.", "A Bader charge is not an oxidation state: in a salt it's usually smaller, and in an alloy it also counts how the atoms share the space.", "Our own script averages the atoms' charges, and gives any maximum of the density on a bond between two like atoms of a non-metal or metalloid to those atoms.", "The remaining notes are on the crystal's structure and ground state.", "In a crystal of molecules, the gap in r²SCAN+rVV10 was typically 35 to 45% narrower than by G₀W₀ in our tests."], "structure": {"cell": {"a": 11.5, "b": 10.603, "c": 10.693, "beta": 117.63}, "sites": [["C", "8f", 0.1087, 0.0007, 0.4352], ["C", "8f", 0.1356, 0.1245, 0.5149], ["C", "8f", 0.1856, 0.0998, 0.4087], ["C", "8f", 0.224, 0.1257, 0.667], ["H", "8f", 0.0081, 0.0155, 0.8574], ["H", "8f", 0.0541, 0.1892, 0.4841], ["H", "8f", 0.1113, 0.4437, 0.1693], ["H", "8f", 0.1073, 0.2501, 0.7012], ["H", "8f", 0.1383, 0.1542, 0.3121], ["H", "8f", 0.1426, 0.5026, 0.3346], ["H", "8f", 0.1604, 0.0821, 0.9939], ["H", "8f", 0.2099, 0.4149, 0.5516], ["H", "8f", 0.248, 0.1977, 0.8534], ["N", "8f", 0.1676, 0.4427, 0.2761], ["N", "8f", 0.1907, 0.1968, 0.7465], ["Cl", "8f", 0.0737, 0.3566, 0.9448]], "relaxed_in": "r²SCAN+rVV10", "starting_structure": "a measured one from the Crystallography Open Database"}, "values": {"mean_charges_e": {"C": 0.28, "H": 0.26, "N": -1.34, "Cl": -0.78}, "charges_of_unlike_sites_e": {"C1": -0.06, "C2": -0.05, "C3": -0.06, "C4": 1.29, "H1": 0.06, "H2": 0.1, "H3": 0.49, "H4": 0.5, "H5": 0.05, "H6": 0.49, "H7": 0.08, "H8": 0.08, "H9": 0.49}, "mean_basin_volumes_Å3": {"C": 8.6, "H": 4.7, "N": 16.6, "Cl": 32.3}}, "ground_state": {"method": "r²SCAN+rVV10", "program": "our DFT code", "energy_above_hull_meV_per_atom": 134, "magnetic_order": "none"}, "run_times": {"this_property": ["Our DFT code, r²SCAN+rVV10 single point with Bader charges (64 atoms, 72 k-points): 27 s on 16 vCPUs (AMD EPYC)."]}}